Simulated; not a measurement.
{"formula": "SnSe", "space_group": "Cmcm", "property": "Raman spectrum", "method": {"name": "harmonic modes at Γ, from force constants by displacements in r²SCAN+rVV10, and Born charges and Raman tensors by perturbation theory in r²SCAN, with Placzek's formula for a powder's areas at 532 nm and 300 K, off resonance", "program": "The DFT code, with our own scripts for the modes, their symmetries and their areas", "known_error": "In our tests on 40 insulators, half of 110 measured Raman lines were met within 1.4%, and nine in ten within 7%; none of those crystals had an imaginary mode at Γ."}, "notes": ["Strongest means of largest area. Widths aren't calculated, and a narrow line may stand taller.", "A mode whose frequency is imaginary or zero has no Raman strength.", "A negative frequency is an imaginary one.", "The values leave out spin–orbit coupling.", "The remaining notes are on the crystal's structure and ground state.", "A real form can lie above another if it is made at high pressure or temperature. DFT can also misrank two forms, as r²SCAN puts rutile above anatase, and hcp Co above bcc."], "caution": "Some of these results are doubtful; see the notes after them.", "structure": {"cell": {"a": 4.249, "b": 11.787, "c": 4.224}, "sites": [["Sn", "4c", 0, 0.1252, 0.25], ["Se", "4c", 0, 0.3547, 0.25]], "relaxed_in": "r²SCAN+rVV10", "starting_structure": "a measured one from the Crystallography Open Database"}, "values": {"lines_allowed_by_symmetry": 6, "strongest_line_cm-1": null, "strongest_line_percent_of_area": null, "strongest_line_efficiency_1e-9_per_cm_per_sr": null, "total_efficiency_1e-9_per_cm_per_sr": null, "lines": [{"frequency_cm-1": -19, "symmetry": "B1g", "area_percent_of_strongest": null, "kinetic_energy_and_motion": "Sn 100%"}, {"frequency_cm-1": 29, "symmetry": "B3g", "area_percent_of_strongest": null, "kinetic_energy_and_motion": "Sn 100%"}, {"frequency_cm-1": 72, "symmetry": "Ag", "area_percent_of_strongest": null, "kinetic_energy_and_motion": "Sn 64%, Se 36%"}, {"frequency_cm-1": 104, "symmetry": "B1g", "area_percent_of_strongest": null, "kinetic_energy_and_motion": "Se 100%"}, {"frequency_cm-1": 104, "symmetry": "B3g", "area_percent_of_strongest": null, "kinetic_energy_and_motion": "Se 100%"}, {"frequency_cm-1": 170, "symmetry": "Ag", "area_percent_of_strongest": null, "kinetic_energy_and_motion": "Se 64%, Sn 36%"}], "optical_modes_by_where_symmetry_allows_them": {"Raman": "2Ag + 2B1g + 2B3g", "infrared": "B1u + B2u + B3u"}, "mean_electronic_permittivity": 21.94}, "measured": ["Measured on SnSe (Pnma): electronic permittivity 16 (single crystal, along c, 295 K, far-infrared reflectance).", "Measured on SnSe (Pnma): electronic permittivity 18 (single crystal, along b, 295 K, far-infrared reflectance)."], "ground_state": {"method": "r²SCAN+rVV10", "program": "dft", "energy_above_hull_meV_per_atom": 20, "magnetic_order": "none"}, "notes_on_the_results": {"notes": ["In r²SCAN+rVV10 the crystal has almost no gap, so any laser would be in resonance.", "In r²SCAN+rVV10 the least direct gap is only 0.57 eV, under our limit of 0.7 eV, below which a response of third order depends strongly on the gap, and may not be converged. So the lines' areas are unsettled, and nothing that rests on them counts as a value.", "Its lines under 50 cm⁻¹ aren't counted among the strongest, in the shares or in the efficiencies. They lie close to the laser's own line, and their areas go nearly as the inverse square of an unsure frequency. As calculated, and in percent of the strongest line above 50 cm⁻¹, the area is 23 at 29 cm⁻¹.", "By the unsettled areas, the line of largest area above 50 cm⁻¹, at 170 cm⁻¹ and of symmetry Ag, has an efficiency of 170289 × 10⁻⁹ per cm and steradian, and 60% of the area of all the lines above 50 cm⁻¹. Together, they have 285455 × 10⁻⁹ per cm and steradian.", "The line at 72 cm⁻¹ is 66% as strong as the strongest, so the calculation's error could make them change places.", "In the vibration at 170 cm⁻¹, with the largest move of an atom taken as 0.1 Å, the first-order changes of length include 0.00 to +0.16 Å for Sn–Se (2.70 to 3.01 Å long, and changing most at 2.70).", "With a least direct gap of only 0.57 eV in r²SCAN+rVV10, the Raman strengths are rough, and in our test a gap of 1.2 eV gave ZnO the wrong strongest line. They grow fast as a gap narrows, so any error in the gap shows in them, and a laser of 2.33 eV that is near the real gap, or above it, gives other strengths, by resonance.", "An imaginary frequency means that in r²SCAN+rVV10 the crystal would distort along that vibration. Moving the atoms along the vibration at 66i cm⁻¹ would lower the space group to Cmc2_1.", "An imaginary mode, B1u at 66i cm⁻¹, isn't Raman-active, and so isn't among the lines.", "Its harmonic spectrum, by frozen waves, has a mode of 64i cm⁻¹ at Γ, so the crystal may distort at 0 K, and all of this is for the undistorted structure.", "The remaining notes are on the crystal's structure and ground state.", "The crystal lies 20 meV per atom above another structure of this formula, one from the Materials Project in space group Pnma.", "In r²SCAN+rVV10, a gap as narrow as this crystal's is often half the real one, or less."]}, "run_times": {"this_property": ["r²SCAN+rVV10 finite-difference Γ-point phonons with their ground state (4 atoms, 420 k-points): 16 s on 16 vCPUs (AMD EPYC).", "r²SCAN DFPT permittivity and Born charges with their ground state (4 atoms, 420 k-points, 990-point k-mesh for the density and further k-points of its own for the field's response): 55 s on 16 vCPUs (AMD EPYC).", "r²SCAN DFPT Raman tensors and χ⁽²⁾ with their ground state (4 atoms, 6×6×6 k-mesh, 14×14×14 k-mesh for the density and further k-points of its own for the field's response): 14 min on 16 vCPUs (AMD EPYC).", "Together these used 3.9 vCPU-hours."]}}